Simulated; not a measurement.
{"formula": "YBi2MnO6", "space_group": "P1", "property": "dielectric response", "method": {"name": "r²SCAN+U (U = 1.7 eV on Mn) finite displacements for the vibrations and the Born charges, by forces and Berry phases, and HSE06 perturbation theory for the electronic permittivity, at 0 K, in its magnetic order", "program": "dft", "known_error": "In our tests of this method on magnetic insulators in which HSE06 gave a value, most of them with a U, the electronic permittivity was typically 5% from the measured one (12 crystals, whose mean errors reached 10%), and the static one typically 7% (15, many measured at room temperature, whose mean errors reached 21%)."}, "notes": ["Perturbation theory here doesn't take r²SCAN with spin, so the electronic permittivity is HSE06's, on the same structure.", "r²SCAN can greatly overstate the polar distortion of a salt of Pb or Bi, and the frequencies and the static permittivity may then be well off.", "The indices and the reflectance, at normal incidence, hold well below the gap and above the vibrations, and the polarisability is by Clausius and Mossotti's relation. A single permittivity is a mean over directions, and the single index and the reflectance follow from the mean electronic permittivity. The principal indices are listed lowest first, and the birefringence is their spread.", "Tensors have x along a and y in the plane of a and b, and a Born tensor is that of the atom at its site's listed position, with a row for each direction of the field. An element's sites are numbered in the structure's order.", "The listed frequencies are harmonic, at Γ and transverse, with each degenerate set given once. Stability away from Γ wasn't calculated.", "The static permittivity is for a cell that keeps its shape, so it leaves out any part from a piezoelectric strain.", "The values leave out spin–orbit coupling.", "The remaining notes are on the crystal's structure and ground state.", "In our tests on oxides, the gap in r²SCAN with a U missed measured ones by 0.5 eV on average, and was about as often too wide as too narrow.", "r²SCAN+U can choose the wrong magnetic order, or give one to a crystal that really has none."], "caution": "The crystal's structure or ground state is in some doubt; see the notes after the results.", "values": {"static_permittivity": 29.6, "electronic_permittivity": 5.04, "ionic_permittivity": 24.6, "refractive_index": 2.24, "principal_refractive_indices": [2.114, 2.291, 2.323], "birefringence": 0.209, "reflectance_below_the_gap": 0.147, "electronic_polarisability_Å3_per_formula_unit": 19.9, "static_permittivity_tensor": [[47.3, 0.9, -3.2], [0.9, 25.8, -0.8], [-3.2, -0.8, 15.8]], "electronic_permittivity_tensor": [[5.33, 0.06, -0.09], [0.06, 5.29, -0.11], [-0.09, -0.11, 4.49]], "born_charges_e": [{"site": "Y", "mean": 4.1, "tensor": [[4.1, -0.1, -0.28], [0.22, 4.37, -0.3], [-0.34, -0.23, 3.83]]}, {"site": "Bi1", "mean": 4.02, "tensor": [[3.94, -0.16, 0.6], [0.27, 4.57, 0.01], [0.08, -0.17, 3.55]]}, {"site": "Bi2", "mean": 4.19, "tensor": [[4.82, 0.47, -0.86], [-0.2, 4.19, -0.34], [-0.42, -0.24, 3.57]]}, {"site": "Mn", "mean": 3.25, "tensor": [[3.87, -0.04, 0.02], [0.15, 3.45, -0.07], [0.06, -0.1, 2.44]]}, {"site": "O1", "mean": -2.77, "tensor": [[-2.56, 0.66, 0.35], [0.81, -3.03, 0.26], [0.47, 0.47, -2.72]]}, {"site": "O2", "mean": -2.49, "tensor": [[-2.98, 0.72, -0.3], [0.81, -2.08, -0.15], [-0.22, -0.27, -2.41]]}, {"site": "O3", "mean": -2.5, "tensor": [[-2.3, -0.74, 0.02], [-0.92, -2.54, -0.23], [0.46, -0.17, -2.67]]}, {"site": "O4", "mean": -2.62, "tensor": [[-3.03, -0.16, 0.29], [-0.12, -3.23, 0.21], [0.03, 0.16, -1.61]]}, {"site": "O5", "mean": -2.62, "tensor": [[-3.07, 0.27, 0.14], [0.16, -3.03, 0.53], [0.07, 0.35, -1.74]]}, {"site": "O6", "mean": -2.57, "tensor": [[-2.8, -0.93, 0.03], [-1.18, -2.68, 0.05], [-0.19, 0.19, -2.23]]}], "infrared_active_frequencies_cm-1": [61, 89, 96, 121, 138, 170, 178, 202, 214, 228, 254, 259, 281, 291, 311, 338, 353, 364, 366, 404, 413, 482, 485, 490, 531, 543, 662], "permittivity_that_each_adds": [8.59, 0.79, 1.05, 1.42, 1.71, 0.31, 0.95, 0.79, 1.23, 1.36, 1.3, 0.55, 0.17, 0.38, 0.63, 0.25, 0.85, 0.4, 0.12, 0.48, 0.36, 0.11, 0.12, 0.02, 0.28, 0.38, 0.01], "other_optical_frequencies_cm-1": [], "highest_polar_longitudinal_frequency_cm-1": 676}, "structure": {"cell": {"a": 5.543, "b": 5.789, "c": 6.037, "alpha": 118.32, "beta": 117.33, "gamma": 90.26}, "sites": [["Y", "1a", 0, 0, 0], ["Bi", "1a", 0.2503, 0.829, 0.549], ["Bi", "1a", 0.7973, 0.3465, 0.5756], ["Mn", "1a", 0.4947, 0.465, 0.9579], ["O", "1a", 0.1418, 0.157, 0.46], ["O", "1a", 0.1974, 0.6372, 0.9675], ["O", "1a", 0.3363, 0.1717, 0.9736], ["O", "1a", 0.6321, 0.6754, 0.8476], ["O", "1a", 0.7343, 0.2431, 0.8763], ["O", "1a", 0.8411, 0.6943, 0.4867]], "relaxed_in": "r²SCAN+U (U = 1.7 eV on Mn)", "starting_structure": "a calculated one from the Alexandria database"}, "ground_state": {"method": "r²SCAN+U", "program": "dft", "energy_above_hull_meV_per_atom": 90, "magnetic_order": "ferromagnetic", "kind_of_order_is_decided_in_this_method": false}, "notes_on_the_results": {"notes": ["Of the 24.6 that the ions add to the mean permittivity, 8.59 comes from the vibration at 61 cm⁻¹ (kinetic energy 71% Bi and 21% O). The polar vibrations' mean frequency, weighted by what each adds and taken over inverse squares, is 92 cm⁻¹.", "The lowest optical vibration's kinetic energy is 71% Bi and 21% O, and the highest one's 100% O.", "For comparison, the crystal was relaxed again and calculated wholly in PBEsol, with a U of 3.9 eV on Mn. Its volume there is 2.2% smaller. Its gap on the k-mesh is then 1.52 eV. That gives a mean electronic permittivity of 6.22 and a static one of 30.5, with the lowest vibration at 70 cm⁻¹. That relaxation, and any run in PBEsol with phonons or Berry phases, count in this record's times, but not in its values.", "The remaining notes are on the crystal's structure and ground state.", "The magnetic order is undecided, since the lowest states are too close to rank with confidence.", "The gap depends on the order: in r²SCAN+U and on the same k-points, another state, with opposed spins and no net moment, has a gap that is 0.08 eV wider."]}, "run_times": {"this_property": ["r²SCAN+U finite-difference Γ-point phonons with their ground state (10 atoms, 5×5×5 k-mesh, spin-polarised): 7.8 min on 16 vCPUs (Intel Xeon).", "r²SCAN+U single point with Berry-phase polarisation, 61 runs (10 atoms, 150 k-points, spin-polarised): 12 to 49 s each on 16 vCPUs (Intel Xeon), summing to 21 min.", "HSE06 single point (10 atoms, 36 k-points, spin-polarised): 86 s on 16 vCPUs (Intel Xeon).", "HSE06 DFPT permittivity and Born charges with their ground state (10 atoms, 36 k-points, further k-points of its own for the field's response, spin-polarised): 4.6 min on 16 vCPUs (Intel Xeon).", "PBEsol+U single point, 4 runs (10 atoms, spin-polarised): from 5 s (48 k-points, light settings) to 28 s (4×4×4 k-mesh) on 4 vCPUs, summing to 78 s.", "PBEsol+U single point (10 atoms, 294 k-points, spin-polarised): 16 s on 16 vCPUs (Intel Xeon).", "PBEsol+U search for the lowest filling of the orbitals, 2 runs (10 atoms, 3×3×3 k-mesh, spin-polarised, light settings): 5 to 20 s each on 4 vCPUs.", "PBEsol+U relaxation (10 atoms, 4×4×4 k-mesh, spin-polarised, 8 steps): 23 s on 16 vCPUs (Intel Xeon).", "PBEsol+U single point with band energies, 3 runs (10 atoms, 294 k-points, spin-polarised): from 27 s (bands at 59 k-points) to 34 s (bands at 249 k-points) on 16 vCPUs (Intel Xeon), summing to 89 s.", "PBEsol+U DFPT Γ-point phonons, permittivity and Born charges with their ground state (10 atoms, 5×5×5 k-mesh, further k-points of its own for the field's response, spin-polarised): 2.2 min on 16 vCPUs (Intel Xeon).", "Together these used 10 vCPU-hours."]}}